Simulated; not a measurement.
{"formula": "Dy2TiO5", "space_group": "Pnma", "property": "phonon spectrum", "method": {"name": "harmonic phonons by finite displacements in r²SCAN", "program": "Our DFT code for the forces and phonopy 4.13 for the interpolation, with our own scripts for the force constants and sums", "known_error": "In our tests of r²SCAN on insulators without moments, the highest optical frequency at Γ, without any longitudinal shift, was typically 1.3% from the measured one (91 crystals) and the entropy at 298 K 1.2% (62), with nine in ten within about 6 and 4%, but one soft polar mode was 30% too low."}, "notes": ["The force constants are from frozen waves at 8 distinct wavevectors, on a superlattice that is at least 7 Å across.", "The LO–TO splitting is from Born charges and ε∞ found by perturbation theory in our DFT code with r²SCAN.", "The optical frequencies at Γ are without the shift of the longitudinal modes.", "On a superlattice under 10 Å across the displacements may be off by 5% or more, since it has few of the long waves on which they rest.", "The sums over the modes are given whether or not the crystal survives to each temperature, and leave out anharmonicity and thermal expansion.", "The sums also lack the part of the 4f electrons that are held in the core.", "An instability between the calculated wavevectors could be missed, as could a weak one to a uniform strain.", "The Debye temperature is that of a Debye spectrum with the same mean frequency, and can lie far from the usual one, which rests on the sound waves.", "The dispersion's lines are in the reciprocal axes of the conventional cell, and run from Γ up to the wave that doubles the primitive cell. A point with * is interpolated, which is least sure for the lowest branches, and can make a real mode imaginary. At ζ = 0 the longitudinal modes have their shift for that direction. On a superlattice under 10 Å across, a low mode with * can be off by half or more, as one was in our test of HfVGe. Only the lowest and the highest modes are listed, and … stands for the rest.", "Wavevectors q are in the reciprocal axes of the conventional cell.", "Our tests of these vibrations against measurement had no crystal with a partly filled 4f shell in the core.", "The remaining notes are on the crystal's structure and ground state.", "Dy is calculated as trivalent, with its 4f electrons held in the core, so their moment and levels are left out. Its PAW file is pslibrary's, regenerated with an added f projector that was set by agreement with VASP.", "The gap in r²SCAN is usually too narrow, but the 4f levels that are left out, above all Pr's and Tb's, can really lie inside a wide gap, and make the real one narrower still."], "caution": "The crystal's structure or ground state is in some doubt; see the notes after the results.", "structure": {"cell": {"a": 10.326, "b": 3.681, "c": 11.233}, "sites": [["Dy", "4c", 0.1159, 0.25, 0.2237], ["Dy", "4c", 0.1364, 0.25, 0.5559], ["Ti", "4c", 0.1734, 0.25, 0.8809], ["O", "4c", 0.006, 0.25, 0.846], ["O", "4c", 0.2242, 0.25, 0.043], ["O", "4c", 0.2557, 0.25, 0.7297], ["O", "4c", 0.264, 0.25, 0.3836], ["O", "4c", 0.4937, 0.25, 0.105]], "relaxed_in": "r²SCAN", "starting_structure": "a calculated one from the Materials Project"}, "values": {"has_imaginary_modes": false, "highest_frequency_cm-1": 885, "optical_frequencies_at_gamma_cm-1": [74, 78, 81, 83, 84, 88, 88, 102, 103, 106, 108, 109, 112, 115, 120, 127, 141, 144, 160, 164, 167, 167, 172, 175, 178, 193, 197, 206, 218, 229, 236, 239, 242, 250, 253, 268, 270, 271, 272, 280, 291, 298, 302, 304, 314, 318, 319, 321, 332, 335, 340, 343, 357, 367, 376, 384, 387, 391, 397, 398, 401, 409, 438, 441, 455, 462, 462, 475, 476, 476, 477, 489, 501, 514, 520, 521, 554, 572, 572, 611, 612, 618, 618, 625, 669, 675, 701, 716, 718, 800, 827, 839, 862], "highest_longitudinal_frequency_at_gamma_cm-1": 885, "frequencies_at_zone_boundary_cm-1": {"q = (0, 0, 1/2)": [43, 43, 52, 52, 77, 77, 88, 88, 92, 92, 100, 100, 104, 104, 111, 111, 118, 118, 134, 134, 152, 152, 167, 167, 167, 167, 177, 177, 192, 192, 220, 220, 232, 232, 240, 240, 252, 252, 270, 270, 273, 273, 282, 282, 303, 303, 312, 312, 323, 323, 330, 330, 348, 348, 354, 354, 373, 373, 377, 377, 391, 391, 406, 406, 426, 426, 459, 459, 459, 459, 461, 461, 482, 482, 509, 509, 521, 521, 540, 540, 604, 604, 615, 615, 615, 615, 671, 671, 705, 705, 728, 728, 809, 809, 858, 858], "q = (1/2, 0, 0)": [46, 46, 50, 50, 78, 78, 83, 83, 94, 94, 94, 94, 97, 97, 115, 115, 120, 120, 134, 134, 151, 151, 169, 169, 171, 171, 173, 173, 200, 200, 206, 206, 237, 237, 244, 244, 262, 262, 270, 270, 272, 272, 287, 287, 309, 309, 311, 311, 319, 319, 320, 320, 343, 343, 359, 359, 371, 371, 381, 381, 392, 392, 402, 402, 439, 439, 451, 451, 463, 463, 476, 476, 483, 483, 505, 505, 517, 517, 535, 535, 572, 572, 611, 611, 618, 618, 672, 672, 686, 686, 714, 714, 823, 823, 877, 877], "q = (1/2, 0, 1/2)": [53, 53, 64, 64, 70, 70, 77, 77, 95, 95, 105, 105, 111, 111, 113, 113, 115, 115, 126, 126, 151, 151, 165, 165, 172, 172, 173, 173, 196, 196, 212, 212, 237, 237, 238, 238, 265, 265, 268, 268, 270, 270, 288, 288, 309, 309, 310, 310, 313, 313, 318, 318, 342, 342, 363, 363, 369, 369, 376, 376, 397, 397, 415, 415, 434, 434, 457, 457, 460, 460, 460, 460, 481, 481, 505, 505, 519, 519, 540, 540, 608, 608, 615, 615, 615, 615, 656, 656, 696, 696, 708, 708, 823, 823, 871, 871], "q = (0, 1/2, 0)": [94, 94, 103, 103, 107, 107, 113, 113, 117, 117, 119, 119, 122, 122, 131, 131, 151, 151, 163, 163, 169, 169, 180, 180, 203, 203, 206, 206, 240, 240, 242, 242, 248, 248, 266, 266, 276, 276, 283, 283, 303, 303, 316, 316, 320, 320, 326, 326, 334, 334, 348, 348, 359, 359, 370, 370, 374, 374, 378, 378, 406, 406, 414, 414, 430, 430, 432, 432, 446, 446, 449, 449, 490, 490, 502, 502, 548, 548, 549, 549, 559, 559, 575, 575, 634, 634, 636, 636, 725, 725, 741, 741, 802, 802, 807, 807], "q = (0, 1/2, 1/2)": [95, 95, 108, 108, 108, 108, 110, 110, 119, 119, 119, 119, 122, 122, 132, 132, 152, 152, 162, 162, 170, 170, 174, 174, 203, 203, 204, 204, 240, 240, 246, 246, 249, 249, 267, 267, 274, 274, 285, 285, 307, 307, 310, 310, 319, 319, 329, 329, 329, 329, 332, 332, 367, 367, 373, 373, 377, 377, 386, 386, 394, 394, 421, 421, 426, 426, 438, 438, 450, 450, 457, 457, 500, 500, 507, 507, 512, 512, 515, 515, 589, 589, 593, 593, 628, 628, 635, 635, 725, 725, 741, 741, 802, 802, 807, 807], "q = (1/2, 1/2, 1/2)": [100, 100, 100, 100, 113, 113, 113, 113, 116, 116, 116, 116, 128, 128, 128, 128, 155, 155, 155, 155, 176, 176, 176, 176, 200, 200, 200, 200, 238, 238, 238, 238, 266, 266, 266, 266, 276, 276, 276, 276, 310, 310, 310, 310, 322, 322, 322, 322, 342, 342, 342, 342, 356, 356, 356, 356, 384, 384, 384, 384, 404, 404, 404, 404, 435, 435, 435, 435, 455, 455, 455, 455, 506, 506, 506, 506, 512, 512, 512, 512, 590, 590, 590, 590, 632, 632, 632, 632, 733, 733, 733, 733, 805, 805, 805, 805], "q = (1/2, 1/2, 0)": [101, 101, 101, 101, 110, 110, 110, 110, 115, 115, 115, 115, 130, 130, 130, 130, 150, 150, 150, 150, 182, 182, 182, 182, 200, 200, 200, 200, 237, 237, 237, 237, 265, 265, 265, 265, 275, 275, 275, 275, 311, 311, 311, 311, 332, 332, 332, 332, 337, 337, 337, 337, 357, 357, 357, 357, 379, 379, 379, 379, 407, 407, 407, 407, 430, 430, 430, 430, 450, 450, 450, 450, 497, 497, 497, 497, 549, 549, 549, 549, 566, 566, 566, 566, 635, 635, 635, 635, 733, 733, 733, 733, 805, 805, 805, 805]}, "dispersion_cm-1": {"(ζ, 0, 0)": {"ζ = 0": [0, 0, 0, 74, 78, 81, 83, 84, 88, 88, 103, 103, 106, 108, 109, 112, 116, "…", 723, 800, 839, 862, 885], "ζ = 1/4*": [24, 26, 44, 67, 71, 79, 80, 85, 90, 90, 95, 101, 101, 112, 112, "…", 719, 809, 834, 868, 883], "ζ = 1/2": [46, 46, 50, 50, 78, 78, 83, 83, 94, 94, 94, 94, 97, 97, 115, 115, 121, 121, 134, 134, 151, 151, 169, 169, 171, 171, 173, 173, 200, 200, 206, 206, "…", 672, 672, 686, 686, 714, 714, 823, 823, 877, 877]}, "(0, ζ, 0)": {"ζ = 0": [0, 0, 0, 74, 78, 81, 83, 84, 88, 88, 102, 103, 106, 108, 109, 112, 115, "…", 718, 800, 827, 839, 862], "ζ = 1/4*": [65, 73, 87, 92, 95, 97, 97, 99, 100, 108, 114, 116, 119, 120, 123, "…", 738, 803, 807, 812, 822], "ζ = 1/2": [94, 94, 103, 103, 107, 107, 113, 113, 117, 117, 119, 119, 122, 122, 131, 131, 151, 151, 163, 163, 169, 169, 180, 180, 203, 203, 206, 206, 240, 240, "…", 636, 636, 725, 725, 741, 741, 802, 802, 807, 807]}, "(0, 0, ζ)": {"ζ = 0": [0, 0, 0, 74, 78, 81, 83, 84, 88, 89, 102, 103, 106, 108, 109, 112, 115, "…", 731, 800, 827, 839, 869], "ζ = 1/4*": [22, 28, 43, 62, 72, 81, 81, 86, 95, 95, 100, 100, 107, 108, 111, "…", 730, 803, 819, 847, 866], "ζ = 1/2": [43, 43, 52, 52, 77, 77, 88, 88, 92, 92, 100, 100, 104, 104, 111, 111, 118, 118, 134, 134, 152, 152, 167, 167, 167, 167, 177, 177, 192, 192, "…", 671, 671, 705, 705, 728, 728, 809, 809, 858, 858]}}, "density_of_states": {"bin_width_cm-1": 50, "percent_of_modes": [0, 7, 13, 7, 8, 9, 11, 10, 7, 5, 7, 4, 3, 2, 4, 0, 4, 0]}, "mean_frequency_cm-1": 351, "mean_frequency_by_element_cm-1": {"Dy": 137, "Ti": 372, "O": 433}, "debye_temperature_of_the_mean_frequency_K": 674, "widest_gap_cm-1": 54, "branch_groups": [{"branches": 92, "range_cm-1": [0, 746], "kinetic_energy_percent": {"O": 62, "Dy": 26, "Ti": 12}}, {"branches": 4, "range_cm-1": [800, 885], "kinetic_energy_percent": {"O": 85, "Ti": 14}}], "zero_point_energy_meV_per_atom": 65.3, "vibrational_free_energy_meV_per_atom": {"50 K": 65, "100 K": 64, "200 K": 54, "298 K": 37, "600 K": -50, "1000 K": -222}, "vibrational_entropy_J_per_K_mol_atoms": {"50 K": 1.3, "100 K": 4.9, "200 K": 13.0, "298 K": 19.9, "600 K": 34.9, "1000 K": 47.1}, "isochoric_heat_capacity_J_per_K_mol_atoms": {"50 K": 3.0, "100 K": 8.0, "200 K": 15.4, "298 K": 19.2, "600 K": 23.2, "1000 K": 24.3}, "isochoric_specific_heat_at_298_K_J_per_g_K": 0.34, "mean_on_site_force_constant_N_per_m": {"Dy": 224, "Ti": 495, "O": 205}, "rms_displacement_along_one_axis_at_298_K_Å": {"Dy": 0.063, "Ti": 0.059, "O": 0.077}, "rms_displacement_along_one_axis_at_0_K_Å": {"Dy": 0.03, "Ti": 0.036, "O": 0.055}, "rms_displacement_by_axis_at_298_K_Å": {"Dy": {"a": 0.066, "b": 0.059, "c": 0.064}, "Ti": {"a": 0.058, "b": 0.059, "c": 0.059}, "O": {"a": 0.079, "b": 0.072, "c": 0.08}}}, "ground_state": {"method": "r²SCAN", "program": "our DFT code", "energy_above_hull_meV_per_atom": 0, "magnetic_order_without_4f_moments": "none"}, "notes_on_the_results": {"notes": ["The zone's boundary is listed only where a wave doubles the cell. The softest mode there has 73% of its kinetic energy on Dy and 17% on O, and moves the atoms mostly along a.", "The remaining notes are on the crystal's structure and ground state.", "Learned potentials relaxed some other structures of this formula and put them higher, and DFT didn't calculate them, so one may still be lower."]}, "run_times": {"this_property": ["Our DFT code, r²SCAN single point (32 atoms, 32 k-points): 31 s on 4 vCPUs (AMD EPYC).", "Our DFT code, r²SCAN single point, 128 runs: from 12 s (32 atoms, 32 k-points) to 45 s (64 atoms, 16 k-points) on 16 vCPUs (AMD EPYC), summing to 60 min.", "Our DFT code, r²SCAN DFPT permittivity and Born charges with their ground state (32 atoms, 24 k-points, 128-point k-mesh for the field's response in a reduced basis): 4.5 min on 16 vCPUs (AMD EPYC).", "phonopy, phonon spectrum and thermal properties from given force constants (32 atoms): 16 s on 4 vCPUs (Intel Xeon).", "phonopy, phonon density of states from given force constants (32 atoms): 3 s on 4 vCPUs (Intel Xeon).", "phonopy, phonon dispersion from given force constants (32 atoms): 2 s on 4 vCPUs (Intel Xeon).", "Together these used 17 vCPU-hours."]}}